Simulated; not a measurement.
{"formula": "Sm2OSeF2", "space_group": "P6_3/m", "property": "Bader charges", "method": {"name": "r²SCAN, with Bader's analysis of the density", "program": "our DFT code", "known_error": "In our tests on ten compounds of lanthanides with 4f in the core, our DFT code's charge on the lanthanide was 0.03 to 0.08 e higher than VASP's, and no other element's differed by more."}, "notes": ["Sites are numbered by element in the order of the structure's list, and are given only where an element's atoms differ by 0.05 e or more.", "A Bader charge is not an oxidation state: in a salt it's usually smaller, and in an alloy it also counts how the atoms share the space.", "Our own script averages the atoms' charges, and gives any maximum of the density on a bond between two like atoms of a non-metal or metalloid to those atoms.", "The remaining notes are on the crystal's structure and ground state.", "Sm is calculated as trivalent, with its 4f electrons held in the core, so their moment and levels are left out. Its PAW file is pslibrary's, regenerated with an added f projector that was set by agreement with VASP.", "Sm's empty 4f level may really lie below the conduction band, and narrow the gap.", "The gap in r²SCAN is usually too narrow, unless a real 4f level lies inside it."], "values": {"mean_charges_e": {"Sm": 2.18, "O": -1.38, "Se": -1.32, "F": -0.83}, "charges_of_unlike_sites_e": {"Sm1": 2.27, "Sm2": 2.09}, "mean_basin_volumes_Å3": {"Sm": 15.7, "O": 12.4, "Se": 30.8, "F": 12.9}}, "structure": {"cell": {"a": 13.617, "c": 3.822}, "sites": [["Sm", "6h", 0.0553, 0.2888, 0.25], ["Sm", "6h", 0.1183, 0.6035, 0.25], ["O", "6h", 0.4269, 0.0147, 0.25], ["Se", "6h", 0.4865, 0.2812, 0.25], ["F", "6h", 0.0669, 0.7522, 0.25], ["F", "6h", 0.2088, 0.1072, 0.25]], "relaxed_in": "r²SCAN", "starting_structure": "a calculated one from the Materials Project"}, "ground_state": {"method": "r²SCAN", "program": "our DFT code", "energy_above_hull_meV_per_atom": 0, "magnetic_order_without_4f_moments": "none"}, "run_times": {"this_property": ["Our DFT code, r²SCAN single point with Bader charges (36 atoms, 90 k-points): 35 s on 16 vCPUs (AMD EPYC)."]}}